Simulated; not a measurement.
{"formula": "SrMgCuSn2", "space_group": "I-4m2", "property": "Bader charges", "method": {"name": "r²SCAN, with Bader's analysis of the density", "program": "our DFT code", "known_error": "In our tests on over 100 crystals, our DFT code's and VASP's mean charges of an element differed by 0.01 e in the median, and by about 0.3 e at most, in perchlorates, where our DFT code's match a calculation with all the electrons."}, "notes": ["A Bader charge is not an oxidation state: in a salt it's usually smaller, and in an alloy it also counts how the atoms share the space.", "Our own script averages the atoms' charges, and gives any maximum of the density on a bond between two like atoms of a non-metal or metalloid to those atoms.", "Electrons between the atoms, as in an electride, count as an atom's unless the density has a maximum there.", "The values leave out spin–orbit coupling."], "structure": {"cell": {"a": 4.559, "c": 12.02}, "sites": [["Sr", "2a", 0, 0, 0], ["Mg", "2c", 0, 0.5, 0.25], ["Cu", "2d", 0, 0.5, 0.75], ["Sn", "4e", 0, 0, 0.3812]], "relaxed_in": "r²SCAN", "starting_structure": "a calculated one from the Alexandria database"}, "values": {"mean_charges_e": {"Sr": 1.39, "Mg": 1.51, "Cu": -0.34, "Sn": -1.28}, "mean_basin_volumes_Å3": {"Sr": 20.8, "Mg": 7.2, "Cu": 21.0, "Sn": 38.0}}, "ground_state": {"method": "r²SCAN", "program": "our DFT code", "energy_above_hull_meV_per_atom": 47, "magnetic_order": "none"}, "run_times": {"this_property": ["Our DFT code, r²SCAN single point with Bader charges (5 atoms, 800 k-points): 21 s on 4 vCPUs (AMD EPYC)."]}}